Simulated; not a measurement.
{"material": "LaSe on 4H-SiC(0001)", "family": "contacts to silicon carbide", "design": {"semiconductor": "4H-SiC", "face": "(0001)", "contact": "LaSe"}, "name": "LaSe on 4H-SiC(0001)", "semiconductor": "4H-SiC", "semiconductor_face": "(0001)", "contact": "LaSe", "contact_structure": "relaxed from COD 1539378", "contact_space_group": "Fm-3m", "spin": "none, so any magnetic order is left out", "terminating_element": null, "segregated_element": null, "method": "Periodic cells of alternating semiconductor and contact, each with two interfaces and its own orientation of the contact, which takes the strain. The learned potential PET-MAD chose each cell's endings and arrangement. Our DFT code then relaxed all but the semiconductor's middle in r²SCAN (PAW, 480 eV). That build's own runs of the bulk crystals set its energies and levels against tables of the crystals' lattices, energies of formation and HSE06 band edges. Those tables and the comparison with measurements were made beforehand, with older builds of our DFT code. The potential searched cell 1 twice, on slabs with 6 and with 12 Å of the contact, and the first structure was kept unless the second was over 0.02 J/m² lower by that potential. A barrier joins r²SCAN's Fermi level to the bulk's HSE06 band edges through the electrostatic potential in that middle, with spin–orbit coupling in the valence edge. It is the named face's, and the interface energy is the mean of that face's and the opposite one's. The interface energy is against the bulk semiconductor and the strained contact, whose strain energy is the learned potential's, at the chemical potentials given, which are in the middle of any range that is left free, and against the pure element for any added atoms. That with no reservoir has each cell at the potentials that favour it least, of those that the two crystals allow. A relaxation has settled once its forces are under 0.12 eV/Å and the next step promises under 0.03 eV, or once they are under 0.35 eV/Å and two steps have gained under 0.03 eV.", "check_against_measurements": {"summary": "This method failed its comparison with measurements on such contacts. Against 8 published barriers of cleanly laid or reacted contacts on bare 6H-SiC, it was 0.39 eV off (root mean square), and 0.18 eV too high on average. Seven more, on oxygen-covered 3C-SiC, were 0.71 eV too low. Over all 15, the difference between two contacts was 0.51 eV off, which is worse than the 0.41 eV of predicting none, and had the right sign in only 12 of 23 pairs that differ by 0.2 eV or more. Most compounds, and interface energies, are unchecked. The calculated gaps are 0.11 to 0.14 eV under the measured ones in Hara's thesis (Kyoto University). So these values are this method's, and aren't known to be a real contact's.", "properties": {}}, "notes": ["on this polar face the barrier is rough, as the potential's slope in the semiconductor's middle is followed in a straight line to the face", "every interface is clean and at 0 K; the search lets the outer 3 to 4 Å of each crystal mix, which for a reactive metal can take up most or all of the contact, as that may be only 11 Å thick", "the search is short and can miss the lowest arrangement, and the barriers have no image lowering or band bending", "the k-mesh is shifted to leave out the zone's centre, so states at a band's very edge aren't sampled; a negative barrier means that the Fermi level lies in the band, and its size is rough", "VASP supplied the band edges' small steps from the k-mesh to the true extrema, and the spin–orbit shift", "the search could add or remove outer atoms, so the element that meets the contact needn't be the one that usually ends this face"], "electron_barrier_eV": 1.36, "hole_barrier_eV": 1.78, "hse06_band_gap_eV": 3.14, "interface_energy_J_per_m2": 1.94, "interface_energy_with_no_reservoir_J_per_m2": 2.11, "values_are": "means over the cells", "cells_without_a_result": 0, "barrier_standard_error_eV": 0.54, "barrier_standard_error_is": "from these cells' scatter", "chemical_potentials_against_the_elements_eV": {"Si": -0.36, "C": -0.36, "La": -2.26, "Se": -2.26}, "cells": [{"contact_face": "(111)", "contact_strains_percent": [6.9, 6.9], "area_angstrom2": 73.7, "formula": "C81La16Se16Si82", "electron_barrier_eV": 0.82, "hole_barrier_eV": 2.32, "interface_energy_J_per_m2": 1.8, "rough_electron_barrier_at_the_opposite_face_eV": 2.73, "k_mesh": [4, 4, 1], "largest_force_eV_per_angstrom": 0.085, "relaxation_settled": true, "thickest_mixed_layer_angstrom": 0.0, "contact_atoms": 32, "contact_atoms_over_3.6_angstrom_from_the_semiconductors": 21, "structure_from_the_learned_potential": {"lattice_angstrom": [[9.227, 0.0, 0.0], [-4.614, 7.991, 0.0], [-4.073, 1.464, 36.764]], "species": ["La", "La", "La", "La", "Se", "Se", "Se", "Se", "La", "La", "La", "La", "C", "C", "C", "C", "C", "C", "C", "C", "C", "Si", "Si", "Si", "Si", "Si", "Si", "Si", "Si", "Si", "C", "C", "C", "C", "C", "C", "C", "C", "C", "Si", "Si", "Si", "Si", "Si", "Si", "Si", "Si", "Si", "C", "C", "C", "C", "C", "C", "C", "C", "C", "Si", "Si", "Si", "Si", "Si", "Si", "Si", "Si", "Si", "C", "C", "C", "C", "C", "C", "C", "C", "C", "Si", "Si", "Si", "Si", "Si", "Si", "Si", "Si", "Si", "C", "C", "C", "C", "C", "C", "C", "C", "C", "Si", "Si", "Si", "Si", "Si", "Si", "Si", "Si", "Si", "C", "C", "C", "C", "C", "C", "C", "C", "C", "Si", "Si", "Si", "Si", "Si", "Si", "Si", "Si", "Si", "C", "C", "C", "C", "C", "C", "C", "C", "C", "Si", "Si", "Si", "Si", "Si", "Si", "Si", "Si", "Si", "C", "C", "C", "C", "C", "C", "C", "C", "C", "Si", "Si", "Si", "Si", "Si", "Si", "Si", "Si", "Si", "C", "C", "C", "C", "C", "C", "C", "C", "C", "Si", "Si", "Si", "Si", "Si", "Si", "Si", "Si", "Si", "Si", "Se", "Se", "Se", "Se", "La", "La", "La", "La", "Se", "Se", "Se", "Se", "La", "La", "La", "La", "Se", "Se", "Se", "Se"], "cartesian_positions_angstrom": [[1.558, 6.22, -15.916], [3.783, 2.206, -15.911], [-0.71, 2.186, -15.895], [-3.087, 6.293, -15.891], [3.899, 4.863, -14.235], [6.155, 0.947, -14.241], [-0.81, 4.864, -14.237], [1.544, 0.892, -14.058], [3.629, 7.423, -12.431], [-0.538, 7.428, -12.43], [1.55, 3.799, -12.435], [6.151, 3.557, -12.285], [4.61, 2.663, -10.484], [-3.08, 5.324, -10.483], [7.683, 2.663, -10.48], [1.534, 7.95, -10.429], [3.038, 5.346, -10.425], [0.031, 5.345, -10.426], [-1.515, 7.975, -10.334], [4.586, 7.976, -10.331], [1.534, 2.691, -10.331], [6.148, 1.733, -9.841], [4.575, 4.459, -9.84], [3.084, 1.78, -9.832], [-3.078, 7.088, -9.834], [-1.505, 4.46, -9.841], [-0.015, 1.782, -9.831], [3.03, 7.078, -9.687], [0.039, 7.076, -9.686], [1.534, 4.486, -9.688], [4.611, 4.438, -7.909], [6.15, 1.772, -7.909], [-1.538, 4.438, -7.909], [3.084, 1.779, -7.888], [-3.077, 7.091, -7.889], [-0.011, 1.779, -7.887], [3.064, 7.095, -7.816], [0.009, 7.095, -7.816], [1.536, 4.45, -7.816], [6.151, 3.549, -7.291], [1.537, 0.886, -7.278], [7.688, 0.899, -7.253], [4.624, 6.207, -7.254], [3.086, 3.543, -7.253], [4.613, 0.899, -7.253], [-1.55, 6.206, -7.253], [-0.013, 3.543, -7.253], [1.537, 6.213, -7.191], [1.538, 6.214, -5.314], [4.616, 0.89, -5.348], [3.08, 3.551, -5.349], [4.616, 6.211, -5.348], [7.688, 0.89, -5.348], [6.152, 3.551, -5.37], [-1.54, 6.211, -5.348], [1.538, 0.887, -5.361], [-0.004, 3.551, -5.348], [3.08, 7.105, -4.727], [6.152, 1.779, -4.734], [4.617, 4.436, -4.734], [-3.076, 7.104, -4.735], [0.001, 1.774, -4.735], [-1.542, 4.436, -4.734], [-0.005, 7.105, -4.727], [3.074, 1.774, -4.735], [1.538, 4.433, -4.727], [3.076, 7.103, -2.836], [6.152, 1.776, -2.836], [4.614, 4.44, -2.836], [-3.076, 7.103, -2.836], [0.0, 1.776, -2.836], [-1.538, 4.44, -2.836], [-0.0, 7.103, -2.836], [3.076, 1.776, -2.836], [1.538, 4.44, -2.836], [0.0, 0.0, -2.205], [7.69, 2.664, -2.205], [6.152, 5.327, -2.205], [-1.538, 7.991, -2.205], [1.538, 2.664, -2.205], [-0.0, 5.327, -2.205], [1.538, 7.991, -2.205], [4.614, 2.664, -2.205], [3.076, 5.327, -2.205], [0.0, 0.0, -0.312], [7.69, 2.664, -0.312], [6.152, 5.327, -0.312], [-1.538, 7.991, -0.312], [1.538, 2.664, -0.312], [-0.0, 5.327, -0.312], [1.538, 7.991, -0.312], [4.614, 2.664, -0.312], [3.076, 5.327, -0.312], [3.076, 7.103, 0.312], [6.152, 1.776, 0.312], [4.614, 4.44, 0.312], [-3.076, 7.103, 0.312], [0.0, 1.776, 0.312], [-1.538, 4.44, 0.312], [-0.0, 7.103, 0.312], [3.076, 1.776, 0.312], [1.538, 4.44, 0.312], [3.076, 7.103, 2.199], [6.152, 1.776, 2.199], [4.614, 4.44, 2.199], [-3.076, 7.103, 2.199], [0.0, 1.776, 2.199], [-1.538, 4.44, 2.199], [-0.0, 7.103, 2.199], [3.076, 1.776, 2.199], [1.538, 4.44, 2.199], [1.538, 6.215, 2.83], [4.614, 0.888, 2.83], [3.076, 3.552, 2.83], [4.614, 6.215, 2.83], [7.69, 0.888, 2.83], [6.152, 3.552, 2.83], [-1.538, 6.215, 2.83], [1.538, 0.888, 2.83], [0.0, 3.552, 2.83], [1.542, 6.222, 4.733], [4.612, 0.89, 4.721], [3.081, 3.553, 4.73], [4.615, 6.216, 4.744], [7.686, 0.884, 4.733], [6.148, 3.55, 4.732], [-1.537, 6.222, 4.732], [1.541, 0.885, 4.73], [0.002, 3.553, 4.725], [3.078, 7.103, 5.368], [6.144, 1.77, 5.342], [4.615, 4.44, 5.362], [-3.074, 7.104, 5.362], [0.001, 1.771, 5.332], [-1.542, 4.443, 5.334], [0.002, 7.114, 5.342], [3.08, 1.775, 5.342], [1.544, 4.443, 5.332], [1.546, 4.447, 7.218], [-0.0, 1.77, 7.218], [-1.543, 4.445, 7.22], [3.081, 1.775, 7.241], [0.005, 7.126, 7.243], [6.137, 1.764, 7.243], [-3.073, 7.104, 7.274], [4.618, 4.441, 7.275], [3.082, 7.103, 7.291], [0.005, 5.34, 7.802], [7.683, 2.657, 7.803], [1.533, 2.669, 7.815], [4.61, 2.666, 7.882], [-1.539, 7.996, 7.882], [1.543, 7.991, 7.894], [-3.07, 5.328, 7.904], [0.014, 0.014, 7.903], [3.074, 5.313, 7.902], [0.011, 5.36, 9.659], [7.668, 2.642, 9.66], [1.529, 2.672, 9.684], [3.08, 0.014, 9.816], [4.604, 2.658, 9.817], [3.067, 5.298, 9.832], [0.022, 0.026, 9.833], [-3.058, 5.319, 9.828], [1.555, 7.984, 9.891], [-1.457, 4.395, 10.289], [3.028, 1.805, 10.327], [-0.014, 7.076, 10.362], [6.169, 1.807, 10.361], [3.133, 7.073, 10.392], [-0.015, 1.866, 10.392], [1.454, 4.411, 10.395], [-3.056, 7.105, 10.527], [4.623, 4.426, 10.527], [-0.125, 3.626, 12.147], [2.631, 2.025, 12.662], [6.379, 2.146, 12.698], [-0.204, 6.722, 12.7], [3.525, 6.85, 12.706], [-2.977, 5.268, 12.944], [1.889, 4.788, 13.95], [-0.131, 1.308, 13.962], [4.463, 0.979, 14.581], [4.329, 3.782, 15.867], [-2.637, 7.693, 15.88], [-0.188, 3.676, 16.01], [2.144, 7.642, 16.028], [6.707, 2.411, 17.658], [4.415, 6.34, 17.615], [2.076, 2.363, 17.676], [-0.268, 6.316, 17.663], [-0.23, 1.011, 19.252], [-2.553, 5.033, 19.258], [4.397, 1.022, 19.248], [2.09, 5.038, 19.281]]}, "structure_relaxed_in_r2scan": {"lattice_angstrom": [[9.227, 0.0, 0.0], [-4.614, 7.991, 0.0], [-4.077, 1.467, 36.752]], "species": ["La", "La", "La", "La", "Se", "Se", "Se", "Se", "La", "La", "La", "La", "C", "C", "C", "C", "C", "C", "C", "C", "C", "Si", "Si", "Si", "Si", "Si", "Si", "Si", "Si", "Si", "C", "C", "C", "C", "C", "C", "C", "C", "C", "Si", "Si", "Si", "Si", "Si", "Si", "Si", "Si", "Si", "C", "C", "C", "C", "C", "C", "C", "C", "C", "Si", "Si", "Si", "Si", "Si", "Si", "Si", "Si", "Si", "C", "C", "C", "C", "C", "C", "C", "C", "C", "Si", "Si", "Si", "Si", "Si", "Si", "Si", "Si", "Si", "C", "C", "C", "C", "C", "C", "C", "C", "C", "Si", "Si", "Si", "Si", "Si", "Si", "Si", "Si", "Si", "C", "C", "C", "C", "C", "C", "C", "C", "C", "Si", "Si", "Si", "Si", "Si", "Si", "Si", "Si", "Si", "C", "C", "C", "C", "C", "C", "C", "C", "C", "Si", "Si", "Si", "Si", "Si", "Si", "Si", "Si", "Si", "C", "C", "C", "C", "C", "C", "C", "C", "C", "Si", "Si", "Si", "Si", "Si", "Si", "Si", "Si", "Si", "C", "C", "C", "C", "C", "C", "C", "C", "C", "Si", "Si", "Si", "Si", "Si", "Si", "Si", "Si", "Si", "Si", "Se", "Se", "Se", "Se", "La", "La", "La", "La", "Se", "Se", "Se", "Se", "La", "La", "La", "La", "Se", "Se", "Se", "Se"], "cartesian_positions_angstrom": [[1.551, 6.243, -16.009], [3.847, 2.199, -15.997], [-0.763, 2.192, -15.973], [-3.089, 6.26, -15.954], [3.877, 4.863, -14.335], [6.154, 0.927, -14.328], [-0.8, 4.866, -14.341], [1.54, 0.891, -14.183], [3.621, 7.42, -12.36], [-0.552, 7.425, -12.365], [1.534, 3.806, -12.367], [6.149, 3.554, -12.252], [4.609, 2.662, -10.487], [-3.076, 5.333, -10.487], [7.693, 2.662, -10.487], [1.538, 7.949, -10.44], [3.038, 5.35, -10.44], [0.036, 5.35, -10.441], [-1.52, 7.981, -10.32], [4.594, 7.982, -10.32], [1.537, 2.686, -10.322], [6.152, 1.732, -9.842], [4.575, 4.462, -9.842], [3.092, 1.786, -9.821], [-3.076, 7.084, -9.82], [-1.5, 4.462, -9.843], [-0.017, 1.787, -9.821], [3.019, 7.071, -9.672], [0.056, 7.071, -9.674], [1.537, 4.504, -9.675], [4.612, 4.441, -7.908], [6.152, 1.774, -7.909], [-1.536, 4.441, -7.909], [3.085, 1.781, -7.884], [-3.076, 7.093, -7.884], [-0.009, 1.781, -7.884], [3.067, 7.098, -7.815], [0.008, 7.098, -7.816], [1.538, 4.45, -7.816], [6.152, 3.552, -7.291], [1.538, 0.888, -7.278], [7.691, 0.904, -7.252], [4.629, 6.209, -7.252], [3.089, 3.542, -7.252], [4.613, 0.904, -7.252], [-1.552, 6.209, -7.252], [-0.013, 3.542, -7.252], [1.538, 6.215, -7.189], [1.539, 6.215, -5.313], [4.616, 0.89, -5.346], [3.08, 3.552, -5.346], [4.615, 6.212, -5.346], [7.688, 0.89, -5.346], [6.152, 3.552, -5.367], [-1.538, 6.212, -5.346], [1.538, 0.888, -5.358], [-0.003, 3.552, -5.346], [3.081, 7.106, -4.728], [6.152, 1.779, -4.736], [4.617, 4.437, -4.735], [-3.076, 7.105, -4.737], [0.002, 1.775, -4.737], [-1.541, 4.438, -4.736], [-0.004, 7.106, -4.728], [3.075, 1.775, -4.737], [1.538, 4.434, -4.728], [3.076, 7.103, -2.836], [6.152, 1.776, -2.836], [4.614, 4.44, -2.836], [-3.076, 7.103, -2.836], [0.0, 1.776, -2.836], [-1.538, 4.44, -2.836], [0.0, 7.103, -2.836], [3.076, 1.776, -2.836], [1.538, 4.44, -2.836], [0.0, 0.0, -2.205], [7.69, 2.664, -2.205], [6.152, 5.327, -2.205], [-1.538, 7.991, -2.205], [1.538, 2.664, -2.205], [0.0, 5.327, -2.205], [1.538, 7.991, -2.205], [4.614, 2.664, -2.205], [3.076, 5.327, -2.205], [0.0, 0.0, -0.312], [7.69, 2.664, -0.312], [6.152, 5.327, -0.312], [-1.538, 7.991, -0.312], [1.538, 2.664, -0.312], [0.0, 5.327, -0.312], [1.538, 7.991, -0.312], [4.614, 2.664, -0.312], [3.076, 5.327, -0.312], [3.076, 7.103, 0.312], [6.152, 1.776, 0.312], [4.614, 4.44, 0.312], [-3.076, 7.103, 0.312], [0.0, 1.776, 0.312], [-1.538, 4.44, 0.312], [0.0, 7.103, 0.312], [3.076, 1.776, 0.312], [1.538, 4.44, 0.312], [3.076, 7.103, 2.199], [6.152, 1.776, 2.199], [4.614, 4.44, 2.199], [-3.076, 7.103, 2.199], [0.0, 1.776, 2.199], [-1.538, 4.44, 2.199], [0.0, 7.103, 2.199], [3.076, 1.776, 2.199], [1.538, 4.44, 2.199], [1.538, 6.215, 2.83], [4.614, 0.888, 2.83], [3.076, 3.552, 2.83], [4.614, 6.215, 2.83], [7.69, 0.888, 2.83], [6.152, 3.552, 2.83], [-1.538, 6.215, 2.83], [1.538, 0.888, 2.83], [0.0, 3.552, 2.83], [1.541, 6.22, 4.736], [4.612, 0.888, 4.723], [3.082, 3.55, 4.733], [4.614, 6.215, 4.747], [7.686, 0.883, 4.736], [6.148, 3.548, 4.736], [-1.536, 6.22, 4.736], [1.543, 0.884, 4.734], [0.003, 3.55, 4.727], [3.078, 7.102, 5.367], [6.143, 1.769, 5.345], [4.615, 4.439, 5.364], [-3.075, 7.102, 5.364], [0.002, 1.769, 5.335], [-1.539, 4.44, 5.335], [0.002, 7.114, 5.345], [3.081, 1.773, 5.347], [1.544, 4.441, 5.335], [1.547, 4.444, 7.222], [0.0, 1.766, 7.222], [-1.537, 4.439, 7.218], [3.082, 1.773, 7.246], [0.001, 7.122, 7.248], [6.136, 1.766, 7.248], [-3.075, 7.101, 7.275], [4.616, 4.441, 7.276], [3.081, 7.101, 7.29], [0.005, 5.336, 7.81], [7.684, 2.656, 7.809], [1.534, 2.666, 7.815], [4.608, 2.669, 7.895], [-1.545, 7.994, 7.895], [1.54, 7.99, 7.893], [-3.062, 5.32, 7.903], [0.012, 0.009, 7.907], [3.074, 5.314, 7.907], [0.005, 5.36, 9.667], [7.664, 2.644, 9.667], [1.531, 2.668, 9.681], [3.069, 0.011, 9.835], [4.6, 2.665, 9.835], [3.064, 5.307, 9.839], [0.012, 0.021, 9.839], [-3.05, 5.313, 9.813], [1.543, 7.989, 9.889], [-1.472, 4.402, 10.309], [3.03, 1.803, 10.336], [-0.024, 7.076, 10.364], [6.163, 1.811, 10.364], [3.117, 7.08, 10.39], [-0.016, 1.849, 10.376], [1.467, 4.418, 10.377], [-3.073, 7.083, 10.574], [4.633, 4.448, 10.573], [-0.097, 3.607, 12.139], [2.558, 2.074, 12.674], [6.393, 2.202, 12.699], [-0.246, 6.683, 12.698], [3.517, 6.85, 12.704], [-3.032, 5.305, 13.073], [1.87, 4.809, 14.036], [-0.154, 1.303, 14.038], [4.422, 1.0, 14.584], [4.363, 3.816, 15.796], [-2.658, 7.629, 15.782], [-0.226, 3.691, 15.991], [2.126, 7.65, 15.958], [6.68, 2.392, 17.605], [4.403, 6.364, 17.556], [2.073, 2.324, 17.61], [-0.292, 6.359, 17.605], [-0.258, 1.016, 19.191], [-2.555, 5.02, 19.209], [4.399, 1.029, 19.188], [2.074, 5.042, 19.188]]}}, {"contact_face": "(111)", "contact_strains_percent": [-5.8, -5.8], "area_angstrom2": 57.4, "formula": "C63La15Se14Si63", "electron_barrier_eV": 1.9, "hole_barrier_eV": 1.23, "interface_energy_J_per_m2": 2.07, "rough_electron_barrier_at_the_opposite_face_eV": 1.81, "k_mesh": [4, 4, 1], "largest_force_eV_per_angstrom": 0.051, "relaxation_settled": true, "thickest_mixed_layer_angstrom": 0.0, "contact_atoms": 29, "contact_atoms_over_3.6_angstrom_from_the_semiconductors": 20, "structure_from_the_learned_potential": {"lattice_angstrom": [[-1.538, 7.991, 0.0], [-6.152, -5.327, 0.0], [-2.93, -1.522, 37.538]], "species": ["Se", "Se", "Se", "Se", "La", "La", "La", "La", "C", "C", "C", "C", "C", "C", "C", "Si", "Si", "Si", "Si", "Si", "Si", "Si", "C", "C", "C", "C", "C", "C", "C", "Si", "Si", "Si", "Si", "Si", "Si", "Si", "C", "C", "C", "C", "C", "C", "C", "Si", "Si", "Si", "Si", "Si", "Si", "Si", "C", "C", "C", "C", "C", "C", "C", "Si", "Si", "Si", "Si", "Si", "Si", "Si", "C", "C", "C", "C", "C", "C", "C", "Si", "Si", "Si", "Si", "Si", "Si", "Si", "C", "C", "C", "C", "C", "C", "C", "Si", "Si", "Si", "Si", "Si", "Si", "Si", "C", "C", "C", "C", "C", "C", "C", "Si", "Si", "Si", "Si", "Si", "Si", "Si", "C", "C", "C", "C", "C", "C", "C", "Si", "Si", "Si", "Si", "Si", "Si", "Si", "C", "C", "C", "C", "C", "C", "C", "Si", "Si", "Si", "Si", "Si", "Si", "Si", "Se", "Se", "La", "La", "La", "Se", "Se", "Se", "Se", "La", "La", "La", "La", "Se", "Se", "Se", "Se", "La", "La", "La", "La"], "cartesian_positions_angstrom": [[-3.067, 0.033, -14.512], [-6.859, 1.341, -14.412], [-3.864, 4.085, -14.41], [-6.201, -2.67, -14.398], [-5.268, -0.53, -12.534], [-3.018, 6.384, -12.536], [-2.474, 2.23, -12.532], [-6.162, 3.569, -12.337], [-3.079, -0.003, -10.475], [-4.605, 2.655, -10.469], [-1.553, 7.984, -10.464], [-4.618, -2.651, -10.464], [-3.062, 5.34, -10.351], [-1.563, 2.669, -10.342], [-6.15, -0.023, -10.344], [-4.587, 4.456, -9.806], [-6.154, 1.742, -9.804], [-6.185, -3.537, -9.802], [-1.54, 4.439, -9.782], [-3.111, 1.755, -9.738], [-4.586, -0.91, -9.737], [-1.539, -0.853, -9.738], [-4.623, 4.434, -7.894], [-6.146, -3.558, -7.891], [-6.152, 1.783, -7.892], [-1.54, 4.438, -7.868], [-3.087, 1.769, -7.856], [-1.54, -0.88, -7.856], [-4.607, -0.895, -7.855], [-6.152, 3.55, -7.258], [-3.079, 3.556, -7.25], [-1.532, 6.212, -7.25], [-6.158, -1.783, -7.249], [-1.535, 0.894, -7.241], [-3.072, -1.786, -7.242], [-4.624, 0.886, -7.241], [-1.537, 0.89, -5.347], [-3.078, 3.551, -5.351], [-6.151, -1.779, -5.35], [-1.536, 6.217, -5.351], [-3.073, -1.779, -5.348], [-4.617, 0.886, -5.347], [-6.151, 3.551, -5.355], [-6.15, -3.553, -4.728], [-1.538, 4.439, -4.731], [-4.614, -0.891, -4.728], [-6.153, 1.776, -4.728], [-1.536, -0.889, -4.728], [-3.077, 1.776, -4.728], [-4.614, 4.437, -4.728], [-6.152, -3.552, -2.836], [-1.538, 4.44, -2.836], [-4.614, -0.888, -2.836], [-6.152, 1.776, -2.836], [-1.538, -0.888, -2.836], [-3.076, 1.776, -2.836], [-4.614, 4.44, -2.836], [-4.614, -2.664, -2.205], [-6.152, 0.0, -2.205], [-3.076, 0.0, -2.205], [-4.614, 2.664, -2.205], [0.0, 0.0, -2.205], [-1.538, 2.664, -2.205], [-3.076, 5.327, -2.205], [-4.614, -2.664, -0.312], [-6.152, 0.0, -0.312], [-3.076, 0.0, -0.312], [-4.614, 2.664, -0.312], [0.0, 0.0, -0.312], [-1.538, 2.664, -0.312], [-3.076, 5.327, -0.312], [-6.152, -3.552, 0.312], [-1.538, 4.44, 0.312], [-4.614, -0.888, 0.312], [-6.152, 1.776, 0.312], [-1.538, -0.888, 0.312], [-3.076, 1.776, 0.312], [-4.614, 4.44, 0.312], [-6.152, -3.552, 2.199], [-1.538, 4.44, 2.199], [-4.614, -0.888, 2.199], [-6.152, 1.776, 2.199], [-1.538, -0.888, 2.199], [-3.076, 1.776, 2.199], [-4.614, 4.44, 2.199], [-1.538, 0.888, 2.83], [-3.076, 3.552, 2.83], [-6.152, -1.776, 2.83], [-1.538, 6.215, 2.83], [-3.076, -1.776, 2.83], [-4.614, 0.888, 2.83], [-6.152, 3.552, 2.83], [-1.538, 0.891, 4.727], [-3.074, 3.551, 4.728], [-6.147, -1.774, 4.726], [-1.54, 6.218, 4.73], [-3.074, -1.775, 4.728], [-4.614, 0.89, 4.73], [-6.152, 3.55, 4.725], [-6.149, -3.55, 5.346], [-1.534, 4.439, 5.345], [-4.61, -0.886, 5.352], [-6.154, 1.775, 5.353], [-1.541, -0.882, 5.352], [-3.075, 1.775, 5.354], [-4.614, 4.438, 5.345], [-4.614, 4.438, 7.231], [-1.531, 4.44, 7.232], [-6.148, -3.551, 7.232], [-1.545, -0.878, 7.244], [-4.608, -0.885, 7.245], [-6.156, 1.778, 7.249], [-3.075, 1.777, 7.252], [-3.072, 5.331, 7.853], [-4.616, 2.67, 7.867], [-1.525, 2.666, 7.868], [-4.614, -2.663, 7.87], [-6.144, -0.007, 7.875], [-0.012, 0.011, 7.879], [-3.082, 0.001, 7.901], [-3.078, 5.332, 9.722], [-4.617, -2.663, 9.754], [-1.517, 2.663, 9.761], [-4.624, 2.667, 9.783], [-0.02, 0.012, 9.783], [-6.137, -0.01, 9.778], [-3.096, 0.012, 9.831], [-6.179, 1.768, 10.318], [-3.061, 1.815, 10.354], [-1.554, 4.451, 10.403], [-4.608, 4.474, 10.412], [-1.554, -0.914, 10.462], [-6.128, -3.536, 10.493], [-4.617, -0.927, 10.502], [-6.416, 1.621, 12.664], [-3.003, 2.213, 12.689], [-6.701, -1.301, 13.24], [-5.343, 4.244, 13.382], [-1.528, -0.219, 13.522], [-3.772, -1.154, 15.328], [-0.434, 1.715, 15.444], [-1.519, 5.656, 15.586], [-4.419, 2.89, 15.786], [-3.738, 5.19, 17.475], [-6.794, 2.51, 17.462], [-2.887, 1.124, 17.422], [-6.002, -1.459, 17.439], [-1.386, -0.605, 19.323], [-4.495, -3.264, 19.318], [-2.169, 3.385, 19.28], [-5.208, 0.741, 19.295], [-4.47, 2.95, 21.164], [-1.385, 5.62, 21.143], [-3.687, -1.052, 21.155], [-0.648, 1.613, 21.157]]}, "structure_relaxed_in_r2scan": {"lattice_angstrom": [[-1.538, 7.991, 0.0], [-6.152, -5.327, 0.0], [-2.977, -1.547, 37.546]], "species": ["Se", "Se", "Se", "Se", "La", "La", "La", "La", "C", "C", "C", "C", "C", "C", "C", "Si", "Si", "Si", "Si", "Si", "Si", "Si", "C", "C", "C", "C", "C", "C", "C", "Si", "Si", "Si", "Si", "Si", "Si", "Si", "C", "C", "C", "C", "C", "C", "C", "Si", "Si", "Si", "Si", "Si", "Si", "Si", "C", "C", "C", "C", "C", "C", "C", "Si", "Si", "Si", "Si", "Si", "Si", "Si", "C", "C", "C", "C", "C", "C", "C", "Si", "Si", "Si", "Si", "Si", "Si", "Si", "C", "C", "C", "C", "C", "C", "C", "Si", "Si", "Si", "Si", "Si", "Si", "Si", "C", "C", "C", "C", "C", "C", "C", "Si", "Si", "Si", "Si", "Si", "Si", "Si", "C", "C", "C", "C", "C", "C", "C", "Si", "Si", "Si", "Si", "Si", "Si", "Si", "C", "C", "C", "C", "C", "C", "C", "Si", "Si", "Si", "Si", "Si", "Si", "Si", "Se", "Se", "La", "La", "La", "Se", "Se", "Se", "Se", "La", "La", "La", "La", "Se", "Se", "Se", "Se", "La", "La", "La", "La"], "cartesian_positions_angstrom": [[-3.056, 0.052, -14.514], [-6.818, 1.342, -14.4], [-3.853, 4.122, -14.4], [-6.207, -2.677, -14.39], [-5.223, -0.578, -12.503], [-2.972, 6.45, -12.499], [-2.518, 2.242, -12.507], [-6.146, 3.578, -12.287], [-3.078, -0.003, -10.469], [-4.594, 2.65, -10.48], [-1.561, 7.981, -10.478], [-4.614, -2.638, -10.47], [-3.064, 5.334, -10.366], [-1.553, 2.667, -10.353], [-6.154, -0.016, -10.361], [-4.584, 4.461, -9.804], [-6.15, 1.74, -9.807], [-6.187, -3.537, -9.802], [-1.539, 4.438, -9.782], [-3.102, 1.752, -9.728], [-4.586, -0.902, -9.723], [-1.545, -0.856, -9.725], [-4.623, 4.435, -7.892], [-6.146, -3.558, -7.89], [-6.152, 1.784, -7.893], [-1.54, 4.439, -7.867], [-3.085, 1.77, -7.855], [-1.54, -0.882, -7.855], [-4.609, -0.891, -7.853], [-6.153, 3.551, -7.253], [-3.078, 3.559, -7.248], [-1.531, 6.211, -7.248], [-6.161, -1.781, -7.247], [-1.533, 0.895, -7.237], [-3.075, -1.786, -7.237], [-4.625, 0.891, -7.236], [-1.538, 0.89, -5.346], [-3.08, 3.552, -5.35], [-6.152, -1.779, -5.35], [-1.536, 6.218, -5.35], [-3.075, -1.779, -5.346], [-4.618, 0.887, -5.346], [-6.152, 3.551, -5.352], [-6.15, -3.552, -4.723], [-1.539, 4.439, -4.727], [-4.616, -0.89, -4.724], [-6.154, 1.778, -4.723], [-1.536, -0.888, -4.724], [-3.078, 1.777, -4.724], [-4.616, 4.437, -4.723], [-6.152, -3.552, -2.836], [-1.538, 4.44, -2.836], [-4.614, -0.888, -2.836], [-6.152, 1.776, -2.836], [-1.538, -0.888, -2.836], [-3.076, 1.776, -2.836], [-4.614, 4.44, -2.836], [-4.614, -2.664, -2.205], [-6.152, 0.0, -2.205], [-3.076, 0.0, -2.205], [-4.614, 2.664, -2.205], [0.0, 0.0, -2.205], [-1.538, 2.664, -2.205], [-3.076, 5.327, -2.205], [-4.614, -2.664, -0.312], [-6.152, 0.0, -0.312], [-3.076, 0.0, -0.312], [-4.614, 2.664, -0.312], [0.0, 0.0, -0.312], [-1.538, 2.664, -0.312], [-3.076, 5.327, -0.312], [-6.152, -3.552, 0.312], [-1.538, 4.44, 0.312], [-4.614, -0.888, 0.312], [-6.152, 1.776, 0.312], [-1.538, -0.888, 0.312], [-3.076, 1.776, 0.312], [-4.614, 4.44, 0.312], [-6.152, -3.552, 2.199], [-1.538, 4.44, 2.199], [-4.614, -0.888, 2.199], [-6.152, 1.776, 2.199], [-1.538, -0.888, 2.199], [-3.076, 1.776, 2.199], [-4.614, 4.44, 2.199], [-1.538, 0.888, 2.83], [-3.076, 3.552, 2.83], [-6.152, -1.776, 2.83], [-1.538, 6.215, 2.83], [-3.076, -1.776, 2.83], [-4.614, 0.888, 2.83], [-6.152, 3.552, 2.83], [-1.536, 0.891, 4.724], [-3.072, 3.553, 4.724], [-6.146, -1.774, 4.722], [-1.538, 6.217, 4.727], [-3.074, -1.775, 4.724], [-4.611, 0.89, 4.727], [-6.149, 3.55, 4.724], [-6.148, -3.55, 5.344], [-1.532, 4.44, 5.347], [-4.608, -0.887, 5.351], [-6.151, 1.774, 5.352], [-1.539, -0.883, 5.353], [-3.072, 1.779, 5.352], [-4.611, 4.44, 5.346], [-4.609, 4.44, 7.23], [-1.528, 4.442, 7.236], [-6.143, -3.549, 7.23], [-1.542, -0.876, 7.242], [-4.604, -0.888, 7.242], [-6.151, 1.774, 7.247], [-3.07, 1.782, 7.248], [-3.073, 5.336, 7.857], [-4.614, 2.672, 7.866], [-1.518, 2.666, 7.86], [-4.608, -2.664, 7.87], [-6.136, -0.011, 7.87], [-0.005, 0.011, 7.873], [-3.079, 0.006, 7.897], [-3.082, 5.347, 9.734], [-4.608, -2.661, 9.757], [-1.517, 2.665, 9.769], [-4.619, 2.671, 9.778], [-0.003, 0.014, 9.765], [-6.132, -0.011, 9.791], [-3.086, 0.02, 9.811], [-6.174, 1.775, 10.3], [-3.069, 1.807, 10.333], [-1.572, 4.463, 10.342], [-4.598, 4.477, 10.439], [-1.542, -0.89, 10.482], [-6.118, -3.549, 10.476], [-4.586, -0.928, 10.508], [-6.47, 1.596, 12.644], [-3.013, 2.234, 12.665], [-6.653, -1.349, 13.087], [-5.4, 4.214, 13.307], [-1.607, -0.273, 13.44], [-3.801, -1.17, 15.37], [-0.48, 1.668, 15.428], [-1.56, 5.581, 15.548], [-4.484, 2.866, 15.759], [-3.78, 5.154, 17.438], [-6.828, 2.471, 17.418], [-2.923, 1.106, 17.371], [-6.045, -1.477, 17.388], [-1.436, -0.632, 19.282], [-4.554, -3.299, 19.28], [-2.204, 3.347, 19.252], [-5.241, 0.703, 19.266], [-4.511, 2.926, 21.162], [-1.422, 5.599, 21.135], [-3.721, -1.1, 21.157], [-0.694, 1.58, 21.171]]}}], "notes_on_the_results": {"notes": ["the search could add or remove atoms at the chemical potentials given, as if from a reservoir, and the interface energy includes what that gained; had the two crystals been their only source, with pure elements left over, the same cells would give 2.11 J/m², or less if those elements reacted in turn"]}, "run_times": ["structure search with the learned potential PET-MAD, 2 runs (155 to 194 atoms): 467 to 902 s each on 16 vCPUs (AMD EPYC, Intel Xeon).", "r²SCAN relaxation in our DFT code (155 atoms): 227 s on 16 vCPUs (Intel Xeon).", "r²SCAN single point in our DFT code (155 atoms): 587 s on 16 vCPUs (Intel Xeon).", "structure search with the learned potential PET-MAD (195 atoms): 973 s on 16 vCPUs (AMD EPYC).", "r²SCAN relaxation of a contact's cell in our DFT code (195 atoms): 233 s on 16 vCPUs (AMD EPYC).", "r²SCAN single point of a contact's cell in our DFT code (195 atoms): 170 s on 16 vCPUs (AMD EPYC).", "r²SCAN single point of the bulk semiconductor in our DFT code (8 atoms): 3 s on 16 vCPUs (AMD EPYC).", "r²SCAN single points of the bulk references in our DFT code, 5 runs (1 to 8 atoms): 3 to 8 s each on 8 vCPUs (AMD EPYC, Intel Xeon).", "r²SCAN single points of the bulk references in our DFT code (2 atoms): 4 s on 16 vCPUs (AMD EPYC)."]}